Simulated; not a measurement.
{"formula": "LiCaGaP2", "space_group": "C2/m", "property": "electric field gradients and quadrupole couplings", "method": {"name": "r²SCAN", "program": "dft", "known_error": "In our tests on 74 crystals, 83 quadrupole couplings of various elements lay typically 10% from the measured ones, and within 25% four times in five, though small ones can be far off."}, "notes": ["The gradients are for atoms at rest. Vzz is the tensor's principal value of largest size. A coupling is the size of eQVzz/h, for the isotope's tabulated quadrupole moment Q (Stone, IAEA, INDC(NDS)-0833, 2021). A site's number counts its element's sites in the structure's order.", "The remaining notes are on the crystal's structure and ground state.", "The gap in r²SCAN is typically 20 to 30% too narrow, by our tests."], "caution": "Some of these results are doubtful; see the notes after them.", "values": {"sites": {"Li": {"Vzz_1e21_V_per_m2": -0.065, "asymmetry": 0.12, "isotope": "7Li", "quadrupole_coupling_size_MHz": 0.063, "highest_NQR_line_MHz": 0.031}, "Ca": {"Vzz_1e21_V_per_m2": 3.06, "asymmetry": 0.24, "isotope": "43Ca", "quadrupole_coupling_size_MHz": 3.01, "highest_NQR_line_MHz": 0.642}, "Ga": {"Vzz_1e21_V_per_m2": 1.05, "asymmetry": 0.99, "isotope": "69Ga", "quadrupole_coupling_size_MHz": 4.34, "highest_NQR_line_MHz": 2.5}, "P1": {"Vzz_1e21_V_per_m2": 5.46, "asymmetry": 0.9}, "P2": {"Vzz_1e21_V_per_m2": -7.04, "asymmetry": 0.23}}}, "structure": {"cell": {"a": 13.402, "b": 3.956, "c": 9.644, "beta": 127.67}, "sites": [["Li", "4i", 0.149, 0, 0.4209], ["Ca", "4i", 0.294, 0, 0.8598], ["Ga", "4i", 0.4602, 0, 0.313], ["P", "4i", 0.0722, 0, 0.8569], ["P", "4i", 0.3325, 0, 0.4104]], "relaxed_in": "r²SCAN", "starting_structure": "a calculated one from the Alexandria database"}, "ground_state": {"method": "r²SCAN", "program": "dft", "energy_above_hull_meV_per_atom": 39, "magnetic_order": "none"}, "notes_on_the_results": {"notes": ["By Löwdin's projections, Ga's p orbital along the axis of Vzz holds 0.61 electrons, and the two across it 0.67 each on average. These counts move charge from anions to cations, so they compare only between sites with like neighbours, and to about 0.03 electron. In our tests an imbalance of under 0.2 electron followed the gradient poorly.", "Where the asymmetry is near 1, Vzz's sign and axis say little."]}, "run_times": {"this_property": ["r²SCAN single point with electric field gradients (10 atoms, 200 k-points): 23 s on 4 vCPUs (Intel Xeon).", "r²SCAN single point (10 atoms, 200 k-points): 26 s on 4 vCPUs (Intel Xeon).", "Together these used 3.3 vCPU-minutes."]}}